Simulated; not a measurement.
{"formula": "AgGaS2", "space_group": "I-42d", "property": "the elastic constants, and the bulk, shear and Young's moduli, in HSE06+D3", "method": {"name": "small strains in HSE06, starting from the crystal as relaxed in HSE06+D3", "program": "dft", "run_in": "HSE06+D3", "as_run": ["The DFT code strained the relaxed crystal in HSE06+D3. Its stresses are corrected for a coarse k-mesh by runs of r²SCAN+rVV10."], "in_general": "The crystal is relaxed in HSE06, with D3 dispersion if its ground state is in HSE06+D3 or has layers, chains or molecules, and strained slightly along each independent direction, in its magnetic order. Each cell's atoms are relaxed on a coarse k-mesh, and r²SCAN's change of stress on a fine one corrects for that, except in magnetic, correlated or nearly gapless insulators. The moduli are Hill's means at 0 K. The DFT code relaxes the crystal and each strained cell's atoms, and gives the stresses. Our own scripts combine them and fit the constants."}, "notes": ["The DFT code strained the relaxed crystal in HSE06+D3. Its stresses are corrected for a coarse k-mesh by runs of r²SCAN+rVV10."], "values": {"bulk_modulus_in_HSE06+D3_in_GPa": 73, "shear_modulus_in_HSE06+D3_in_GPa": 20, "Young's_modulus_in_HSE06+D3_in_GPa": 56}, "structure": {"cell": {"a": 5.701, "c": 10.267}, "sites": [["Ag", "4a", 0, 0, 0], ["Ga", "4b", 0, 0, 0.5], ["S", "8d", 0.2882, 0.25, 0.125]], "relaxed_in": "HSE06+D3", "starting_structure": "a measured one from the Crystallography Open Database"}, "notes_on_the_results": {"notes": ["Elastic constants in GPa (atoms relaxed under strains of about 1%, x along a and y in the plane of a and b): C₁₁ = 95.9, C₁₂ = 65.3, C₁₃ = 64.4, C₃₃ = 83.0, C₄₄ = 23.7, C₆₆ = 34.2.", "A polycrystal, by Hill's mean: bulk modulus 73.4 GPa, shear modulus 20.2 GPa, Young's modulus 55.6 GPa, Poisson's ratio 0.37.", "Held at the hybrid's lattice and not its own, and with its atoms relaxed, r²SCAN+rVV10 gives a bulk modulus of 77.5 GPa and a shear modulus of 15.6 GPa."]}, "run_times": {"this_calculation": ["r²SCAN+rVV10 relaxation in a fixed cell for the elastic constants (8 atoms, 5×5×5 k-mesh, 3 steps): 56 s on 4 vCPUs (Intel Xeon).", "r²SCAN+rVV10 relaxation in a fixed cell for the elastic constants, 4 runs (8 atoms, 5×5×5 k-mesh): from 21 s (5 steps) to 90 s (4 steps) on 16 vCPUs (Intel Xeon), summing to 3.6 min.", "HSE06+D3 relaxation in a fixed cell for the elastic constants, 4 runs (8 atoms, 32 k-points): from 69 s (3 steps) to 7.1 min (7 steps) on 16 vCPUs (Intel Xeon), summing to 13 min.", "r²SCAN+rVV10 single point for the elastic constants, 8 runs (8 atoms): from 22 s (32 k-points) to 83 s (5×5×5 k-mesh) on 4 vCPUs (Intel Xeon), summing to 5.9 min.", "Together these used 4.9 vCPU-hours."]}}